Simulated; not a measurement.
{"formula": "La2Zr2O7", "space_group": "Fd-3m", "property": "point defect", "of": {"defect": "Al on Zr's site"}, "method": {"name": "HSE06 supercell at one k-point, with the atoms held where r²SCAN left them after a search in PBEsol, and corrected for its size", "program": "VASP 6.6.1, with our DFT code for the band gap and the permittivities, and pydefect 0.10.1 for the correction", "known_error": "Only two deep acceptors' levels were checked, which were 0.06 and 0.13 eV deeper than measured."}, "notes": ["VASP then ran HSE06 on six of the defect's structures and on the perfect cell, with the atoms held. Those are the states that were stable in r²SCAN or might become so, and the hybrid hasn't tested any other charge. The valence-band top is the perfect cell's highest level, moved by r²SCAN's step from its k-point to the true top, and the gap of 5.6 eV is HSE06's by our DFT code.", "This Al has no valence electron left to give once the defect's charge is −1, so at +3 the further holes are on the host's atoms, some of which may have formed a new bond. Only the nearest neighbours are listed, so longer bonds may be left out.", "The remaining notes are on the crystal's structure and ground state.", "The gap in r²SCAN is typically 20 to 30% too narrow, by our tests."], "caution": "Some of these results are doubtful; see the notes after them.", "values": {"host_band_gap_eV": 5.6, "stable_charges": null, "transition_levels": [{"charges": "+3/+2", "above_valence_band_eV": 1.31, "below_conduction_band_eV": 4.3}, {"charges": "+2/-1", "above_valence_band_eV": null, "below_conduction_band_eV": null}]}, "structure": {"origin_choice": 2, "cell": {"a": 10.814}, "sites": [["La", "16c", 0, 0, 0], ["Zr", "16d", 0.5, 0.5, 0.5], ["O", "8a", 0.125, 0.125, 0.125], ["O", "48f", 0.4184, 0.125, 0.125]], "relaxed_in": "r²SCAN", "starting_structure": "a measured one from the Crystallography Open Database"}, "ground_state": {"method": "r²SCAN", "program": "our DFT code", "energy_above_hull_meV_per_atom": 0, "magnetic_order": "none"}, "notes_on_the_results": {"notes": ["Charges from +3 to −1 were calculated, in a supercell of 88 atoms whose images lie 10.8 Å apart. There, at one mean-value k-point, away from Γ, VASP relaxed 17 defect structures with PBEsol, and then, with r²SCAN, the best at each charge that the defect held. A relaxation stops, often at its first step in the second functional, once it is predicted to gain under 4 meV more in the first or 8 meV in the second, and that gain is counted. One that runs out of steps may have up to 50 meV left. The size correction (after Kumagai and Oba) uses a static permittivity of 30.", "The study in r²SCAN has these doubts. The closed shell at a charge of +1 came out unstable beside a stable open one, from whose structure it wasn't started. So a lower form or spin of it may have been missed, and its energy and levels aren't settled. The hybrid ran only on its structures, so a level beside a charge of +1 isn't settled here either.", "As the Fermi level rises through the gap, the defect's charge seems to go from +3 to +2, then −1. (+3/+2) lies 1.31 eV above the valence-band top and 4.30 eV below the conduction-band bottom. (+2/−1) isn't settled, and came out 1.32 eV above the valence-band top and 4.28 eV below the conduction-band bottom. It takes more than one electron at once (negative U), and there the charge +1 lies 0.02 eV higher and 0 lies 0.35 eV higher.", "Counting from the valence-band top, the study from r²SCAN's energies, in the same gap, has (+3/+2) at 1.01 eV; (+2/−1) at 1.25 eV. Not all of that study's levels are settled.", "At a charge of −1, it has 6 O at 1.99 Å, where Zr had 6 O at 2.11 Å. At a charge of +2, with one unpaired electron and 78% of the atoms' spin on two O, it has 5 O at 1.77 to 1.92 Å, where Zr had 6 O at 2.11 Å (of which 1 O is now 2.55 Å away), and lies 0.5 Å off the site, and one O atom has moved 1.3 Å off its site. At a charge of +3, it has 5 O at 1.74 to 2.05 Å, where Zr had 6 O at 2.11 Å (of which 1 O is now 2.55 Å away), and lies 0.6 Å off the site, and one O atom has moved 1.5 Å off its site.", "At a charge of +3, HSE06 leaves a force of 1.1 eV/Å, net of any in the perfect cell, on an atom, so that state might gain up to some tenths of an eV by relaxing.", "HSE06 often makes so wide a gap too narrow, by a few tenths of an eV or, in the widest, by over 2 eV, so levels may lie further from one edge or both than is given, and one just inside the true gap may be missed.", "The remaining notes are on the crystal's structure and ground state.", "Learned potentials relaxed some other structures of this formula and put them higher, and DFT didn't calculate them, so one may still be lower."]}, "run_times": {"this_property": ["Our DFT code, r²SCAN single point (22 atoms, 3×3×3 k-mesh): 5 s on 4 vCPUs (AMD EPYC).", "Our DFT code, HSE06 single point (22 atoms, 16 k-points): 23 s on 16 vCPUs (AMD EPYC).", "Our DFT code, r²SCAN single point with band energies (22 atoms, 4×4×4 k-mesh, bands at 4 k-points): 12 s on 4 vCPUs (AMD EPYC).", "Our DFT code, r²SCAN DFPT Γ-point phonons, permittivity and Born charges with their ground state (22 atoms, 3×3×3 k-mesh, further k-points of its own for the field's response): 35 s on 16 vCPUs (AMD EPYC).", "pydefect, finite-size charge corrections, 28 runs: 2 to 5 s each on 4 vCPUs, summing to 85 s.", "Its runs, timed or not, include those on the perfect crystal, and the semilocal search for the defect's structures."]}}